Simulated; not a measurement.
{"formula": "Ga3AlSb4", "space_group": "P-43m", "property": "point defect", "of": {"defect": "Al vacancy"}, "method": {"name": "HSE06 supercell at one k-point, with the atoms held where r²SCAN+rVV10 left them after a search in PBEsol, and corrected for its size", "program": "VASP 6.6.1, with our DFT code for the band gap and the permittivities, and pydefect 0.10.1 for the correction", "known_error": "This sort of defect wasn't checked systematically, but donors' levels deeper than 0.1 eV were 0.3 eV from measured ones on average, and anion vacancies' 0.5 eV."}, "notes": ["Charges from +1 to −3 were calculated, in a supercell of 48 atoms whose images lie 10.6 Å apart. There, at one mean-value k-point, away from Γ, VASP relaxed 19 defect structures with PBEsol, and then, with r²SCAN+rVV10, the best at each charge that the defect held. A relaxation stops, often at its first step in the second functional, once it is predicted to gain under 4 meV more in the first or 8 meV in the second, and that gain is counted. One that runs out of steps may have up to 50 meV left. The size correction (after Kumagai and Oba) uses a static permittivity of 14.8.", "At a charge of −1 or above, the vacancy's holes can bond the anions around it in many ways. So further starting structures brought those anions together, or moved one towards the empty site. The most promising new structures, if any, were also relaxed in r²SCAN+rVV10, and count where it finds them clearly lower. A still lower one isn't ruled out.", "The remaining notes are on the crystal's structure and ground state.", "Without spin–orbit coupling, a narrow gap in r²SCAN+rVV10 of a compound of Sb, Te, Hg or Tl can be too wide as well as too narrow.", "With spin–orbit coupling a gap in r²SCAN+rVV10 is usually too narrow, so it needn't be nearer the real one than the gap without."], "caution": "Some of these results are doubtful; see the notes after them.", "values": {"host_band_gap_eV": 1.06, "stable_charges": null, "transition_levels": [{"charges": "+1/-1", "above_valence_band_eV": null, "below_conduction_band_eV": null}, {"charges": "-1/-2", "above_valence_band_eV": 0.36, "below_conduction_band_eV": 0.7}, {"charges": "-2/-3", "above_valence_band_eV": 0.53, "below_conduction_band_eV": 0.53}]}, "structure": {"cell": {"a": 6.119}, "sites": [["Ga", "3c", 0, 0.5, 0.5], ["Al", "1a", 0, 0, 0], ["Sb", "4e", 0.2507, 0.2507, 0.2507]], "relaxed_in": "r²SCAN+rVV10", "starting_structure": "an ordered model of a disordered alloy, made by putting other elements into a structure from the Materials Project or the Crystallography Open Database and relaxing it with the learned potential PET-OMat"}, "ground_state": {"method": "r²SCAN+rVV10", "program": "our DFT code", "energy_above_hull_meV_per_atom": 2, "magnetic_order": "none"}, "notes_on_the_results": {"notes": ["VASP then ran HSE06 on five of the defect's structures and on the perfect cell, with the atoms held. Those are the states that were stable in r²SCAN or might become so, and the hybrid hasn't tested any other charge. The valence-band top is the perfect cell's highest level, moved by r²SCAN's step from its k-point to the true top, and the gap of 1.1 eV is HSE06's by our DFT code. These values leave out spin–orbit coupling, which narrows the ground state's gap by 0.22 eV.", "A hybrid can put a charge's structures and spins in another order than r²SCAN+rVV10 does, and tends to favour bonds between anions. So any other one that r²SCAN+rVV10 had relaxed was to be repeated too, if by r²SCAN+rVV10's differences of energy it would come within 0.2 eV of being stable in HSE06, or within 0.8 eV where it has more such bonds than r²SCAN+rVV10's choice. That added two runs, at a charge of 0 and −1, but none of them changes the stable states.", "As the Fermi level rises through the gap, the defect's charge seems to go from +1 to −1, then −2, then −3. (+1/−1) isn't settled: at a charge of 0, a further hole may well be held like the one before it, but this method can't show by how much. Whatever that state's energy, the charges +1 and −1 cross 0.19 eV above the valence-band top and 0.88 eV below the conduction-band bottom, so the acceptor level is at least that deep. The charge of +1 may not be stable at all, since the state at a charge of 0 may lie lower. (−1/−2) lies 0.36 eV above the valence-band top and 0.70 eV below the conduction-band bottom. (−2/−3) lies 0.53 eV above the valence-band top and 0.53 eV below the conduction-band bottom.", "Counting from the valence-band top, the study from r²SCAN+rVV10's energies, in the same gap, has (0/−1) not settled; (−1/−2) at 0.30 eV; (−2/−3) at 0.49 eV.", "At a charge of −3, its 4 nearest Sb (at first 2.66 Å away) move about 0.3 Å inwards. At a charge of −2, with one unpaired electron and 58% of the atoms' spin on four Sb, its 4 nearest Sb (at first 2.66 Å away) move about 0.3 Å inwards. At a charge of −1, with two unpaired electrons and 55% of the atoms' spin on three Sb, its 4 nearest Sb (at first 2.66 Å away) move about 0.25 Å inwards. At a charge of +1, one Sb atom nearby moves 2.3 Å, into the empty site, and then has 3 Sb at 2.85 to 2.87 Å.", "These further numbers aren't settled. By HSE06's own states, at +1, 0, −1, −2 and −3, (0/−1) lies 0.00 eV inside the valence band.", "Each charge's spin was chosen at a k-point that splits degenerate levels, and in PBEsol unless another came close there, so a higher one may be the true one. At a charge of +1 it has in effect become Sb on Al's site beside a vacancy of Sb. No barrier to that change was calculated, so a plain vacancy may persist, with other levels. Only the nearest neighbours are listed, so longer bonds may be left out.", "The charge −2 is stable by only 0.09 eV, which is within this method's error, so it may not be stable at all."]}, "run_times": {"this_property": ["Our DFT code, r²SCAN single point, 2 runs (8 atoms): 6 s (54 k-points) and 10 s (256 k-points) on 4 vCPUs (AMD EPYC).", "Our DFT code, r²SCAN single point with band energies, 3 runs (8 atoms, 5×5×5 k-mesh): from 6 s (bands at 4 k-points) to 12 s (bands at 36 k-points) on 4 vCPUs (AMD EPYC), summing to 27 s.", "Our DFT code, HSE06 single point with band energies (8 atoms, 5×5×5 k-mesh, bands at 2 k-points): 44 s on 16 vCPUs (AMD EPYC).", "Our DFT code, r²SCAN DFPT Γ-point phonons, permittivity and Born charges with their ground state (8 atoms, 256 k-points, further k-points of its own for the field's response): 49 s on 16 vCPUs (AMD EPYC).", "pydefect, finite-size charge corrections, 28 runs: 2 to 3 s each on 4 vCPUs, summing to 58 s.", "Its runs, timed or not, include those on the perfect crystal, and the semilocal search for the defect's structures."]}}